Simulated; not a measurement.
{"formula": "PaPt3", "space_group": "P6_3/mmc", "property": "Bader charges", "method": {"name": "r²SCAN, with Bader's analysis of the density", "program": "our DFT code", "known_error": "In our tests on over 100 crystals, our DFT code's and VASP's mean charges of an element differed by 0.01 e in the median, and by about 0.3 e at most, in perchlorates, where our DFT code's match a calculation with all the electrons."}, "notes": ["A Bader charge is not an oxidation state: in a salt it's usually smaller, and in an alloy it also counts how the atoms share the space.", "Our own script averages the atoms' charges, and gives any maximum of the density on a bond between two like atoms of a non-metal or metalloid to those atoms.", "Electrons between the atoms, as in an electride, count as an atom's unless the density has a maximum there.", "The values leave out spin–orbit coupling.", "The remaining notes are on the crystal's structure and ground state.", "Few compounds of Pa have been made, so a missing competing phase is likelier than usual.", "DFT can miss strong correlation in the 5f bands of protactinium, so the real states at the Fermi level may be quite different."], "caution": "The crystal's structure or ground state is in some doubt; see the notes after the results.", "values": {"mean_charges_e": {"Pa": 1.96, "Pt": -0.65}, "mean_basin_volumes_Å3": {"Pa": 16.9, "Pt": 18.4}}, "structure": {"cell": {"a": 5.716, "c": 5.084}, "sites": [["Pa", "2c", "1/3", "2/3", 0.25], ["Pt", "6h", 0.8347, 0.6694, 0.25]], "relaxed_in": "r²SCAN", "starting_structure": "a calculated one from the Materials Project"}, "ground_state": {"method": "r²SCAN", "program": "our DFT code", "energy_above_hull_meV_per_atom": 0, "magnetic_order": "none"}, "notes_on_the_results": {"notes": ["The remaining notes are on the crystal's structure and ground state.", "Only estimates put some other structures of this formula higher, so one may still be lower. They rest on stored DFT results in our DFT code's r²SCAN."]}, "run_times": {"this_property": ["Our DFT code, r²SCAN single point with Bader charges (8 atoms, 810 k-points): 39 s on 4 vCPUs (AMD EPYC)."]}}